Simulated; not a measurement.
{"formula": "La2RhPd3Ga4", "space_group": "P-4m2", "property": "plasma frequency and Fermi velocity", "method": {"name": "r²SCAN", "program": "The DFT code and BoltzTraP2 26.3.1", "known_error": "In our tests on 28 metals, its plasma frequencies missed the measured ones by 13% in the median and were mostly too high, most of all in the magnets Fe and FeSn, at 1.7 and 2.6 times the measured."}, "notes": ["BoltzTraP2 interpolated the bands from 276 irreducible k-points. The sums over the Fermi surface are at 300 K, without spin–orbit coupling. The plasma frequency is Drude's, unscreened. All electrons are taken to have one mean free path λ, which isn't calculated. Correlations that make electrons heavier are left out."], "values": {"plasma_frequency_eV": 4.12, "rms_fermi_velocity_1e5_m_per_s": 4.47, "resistivity_times_mean_free_path_1e-16_ohm_m2": 14.0, "lowest_plasma_frequency_eV": 2.74, "highest_plasma_frequency_eV": 4.66, "resistivity_times_mean_free_path_along_best_axis_1e-16_ohm_m2": 10.8, "resistivity_times_mean_free_path_along_worst_axis_1e-16_ohm_m2": 33.3}, "structure": {"cell": {"a": 4.336, "c": 10.274}, "sites": [["La", "2g", 0, 0.5, 0.2495], ["Rh", "1a", 0, 0, 0], ["Pd", "1b", 0.5, 0.5, 0], ["Pd", "2g", 0, 0.5, 0.631], ["Ga", "1c", 0.5, 0.5, 0.5], ["Ga", "1d", 0, 0, 0.5], ["Ga", "2g", 0, 0.5, 0.8764]], "relaxed_in": "r²SCAN", "starting_structure": "a calculated one from the Alexandria database"}, "ground_state": {"method": "r²SCAN", "program": "dft", "energy_above_hull_meV_per_atom": 9, "magnetic_order": "none"}, "notes_on_the_results": {"notes": ["The plasma frequency is 4.66 eV in the ab plane and 2.74 along c, with a root mean square of 4.12. On their own k-mesh, these sums have 0.63 states per eV and atom at the Fermi level.", "The resistivity times λ is 10.8 × 10⁻¹⁶ Ω m² in the ab plane and 33.3 along c, with a harmonic mean of 14.0."]}, "run_times": {"this_property": ["r²SCAN single point with band energies (10 atoms, 256 k-points, bands at 50 k-points): 29 s on 4 vCPUs (AMD EPYC).", "r²SCAN single point with band energies, 4 runs (10 atoms, 256 k-points): from 18 s (bands at 126 k-points) to 33 s (bands at 320 k-points) on 16 vCPUs (AMD EPYC), summing to 1.7 min.", "BoltzTraP2, band interpolation and Boltzmann transport, 3 runs (10 atoms, 10 bands): from 5 s (276 irreducible k-points) to 6 s (126 irreducible k-points) on 4 vCPUs (AMD EPYC), summing to 17 s.", "Together these used 30 vCPU-minutes."]}}